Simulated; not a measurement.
{"formula": "LaAl4", "space_group": "I4/mmm", "property": "electron–phonon coupling and superconductivity", "method": {"name": "Harmonic phonons and their coupling to the electrons by linear response in r²SCAN, without spin–orbit coupling, and then the isotropic Eliashberg equations, with an assumed μ* of 0.13, the conventional value (arXiv:cond-mat/9604124), which we take at the phonons' root mean square energy", "program": "dft", "known_error": "In our tests on 39 superconductors it gave 0.3 to 5.5 times the measured transition temperature, and typically 1.3 times, on 20 its λ was typically 1.5 times the value inferred from experiment, and a few metals that hardly superconduct, or don't, got transitions of up to 12 K."}, "notes": ["The mesh of phonons stands for a supercell 12 Å wide. The electrons' smearing of 0.4 eV, with which the phonons were calculated, can hide a weak charge-density wave. For the sums over the Fermi surface, the phonons and their coupling were interpolated onto a much denser mesh.", "Our own script gets the gap at 0 K, which is Δ and not 2Δ, from the isotropic transition by Mitrović's fit, the coherence length from that gap, and the penetration depth from λ and the plasma energy, as means over directions for a crystal without defects."], "values": {"electron_phonon_coupling_lambda": 0.53, "lambda_by_the_element_that_moves": {"La": 0.2, "Al": 0.32}, "three_lowest_branches_share_of_lambda_percent": 43, "most_strongly_coupled_share_of_the_zone_that_gives_half_of_lambda_percent": 43, "superconducting_temperature_K": 1.4, "superconducting_temperature_at_other_mu_star_K": {"0.10": 2.3, "0.16": 0.75}, "superconducting_temperature_anisotropic_K": 1.4, "superconducting_temperature_by_mcmillans_formula_K": 1.6, "superconducting_temperature_by_allen_and_dynes_formula_K": 1.7, "superconducting_gap_meV": 0.21, "gap_spread_percent": 32, "london_penetration_depth_nm": 48, "coherence_length_nm": 420, "sommerfeld_coefficient_with_phonon_enhancement_mJ_per_K2_per_mol_of_formula_units": 9.2, "states_of_both_spins_at_fermi_level_per_eV_per_atom": 0.51, "plasma_energy_eV": 5.1, "root_mean_square_fermi_speed_1e6_m_per_s": 0.64, "coupling_weighted_logarithmic_mean_phonon_energy_meV": 15, "coupling_weighted_root_mean_square_phonon_energy_meV": 22, "lambda_times_mean_square_phonon_energy_meV2": 250, "phonon_energy_below_which_half_of_lambda_lies_meV": 13, "highest_phonon_energy_meV": 48}, "structure": {"cell": {"a": 4.366, "c": 11.133}, "sites": [["La", "2a", 0, 0, 0], ["Al", "4d", 0, 0.5, 0.25], ["Al", "4e", 0, 0, 0.3846]], "relaxed_in": "r²SCAN", "starting_structure": "a calculated one from the Materials Project"}, "ground_state": {"method": "r²SCAN", "program": "dft", "energy_above_hull_meV_per_atom": 5, "magnetic_order": "none"}, "notes_on_the_results": {"notes": ["The anisotropic transition temperature is from equations that let the gap vary over the Fermi surface, and follow the density of states away from the Fermi level. At a quarter of that temperature, the middle 90% of the states at the Fermi level have gaps of 0.18 to 0.25 meV, a spread of 32% of their mean.", "With an eighth of the points on the mesh for the Fermi surface, λ comes out 2% higher, and the transition 0.1 K higher. The full mesh's density of states is within 3% of the converged one. The phonons' own mesh wasn't refined. At q = (0.5, 0, 0.5) in the reciprocal axes of the cell that is given, where a distortion would double the primitive cell, the phonons are merely interpolated, so an instability there could be missed.", "The remaining notes are on the crystal's structure and ground state.", "The crystal's relaxation began in space group Imm2 with 15 atoms in the primitive cell, and ended within 0.03 Å of the higher symmetry of space group I4/mmm."]}, "run_times": {"this_property": ["r²SCAN single point, 2 runs (5 atoms): 5 s (100 k-points) and 6 s (864 k-points) on 4 vCPUs (Intel Xeon).", "r²SCAN relaxation (5 atoms, 400 k-points, 4 steps): 5 s on 4 vCPUs (Intel Xeon 6975P-C).", "r²SCAN DFPT electron–phonon coupling with its ground state, Boltzmann resistivity and Eliashberg equations (5 atoms, 432 k-points, 16-point q-mesh, 8,192-point fine k- and q-mesh): 33 min on 16 vCPUs (AMD EPYC).", "Together these used 8.9 vCPU-hours."]}}